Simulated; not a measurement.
{"formula": "Cs3LiTi7O16", "space_group": "P1", "property": "point defect", "of": {"defect": "Li vacancy"}, "method": {"name": "DD-RSH-CAM supercell at one k-point, with the atoms held where r²SCAN left them after a search in PBEsol, and corrected for its size", "program": "VASP 6.6.1, with our DFT code for the band gap and the permittivities, and pydefect 0.10.1 for the correction"}, "notes": ["Charges from +3 to −1 were calculated, in a supercell of 81 atoms whose images lie 10.3 Å apart. There, at one mean-value k-point, away from Γ, VASP relaxed 14 defect structures with PBEsol, and then, with r²SCAN, the best at each charge that the defect held. A relaxation stops, often at its first step in the second functional, once it is predicted to gain under 4 meV more in the first or 8 meV in the second, and that gain is counted. One that runs out of steps may have up to 50 meV left. The size correction (after Kumagai and Oba) uses a static permittivity of 9 to 55 by axis.", "Only the nearest neighbours are listed, so longer bonds may be left out.", "The remaining notes are on the crystal's structure and ground state.", "In a wide-gap oxide of Ti, V, Nb, Ta, Mo or W, the gap in r²SCAN is typically 0 to 15% below the measured edge of absorption, by our tests."], "caution": "Some of these results are doubtful; see the notes after them.", "structure": {"cell": {"a": 7.06, "b": 7.089, "c": 8.819, "alpha": 103.73, "beta": 89.93, "gamma": 114.7}, "sites": [["Cs", "1a", 0, 0, 0], ["Cs", "1a", 0.311, 0.6888, 1.0077], ["Cs", "1a", 0.6946, 0.318, 1.0157], ["Li", "1a", 0.0445, 0.6405, 0.3747], ["Ti", "1a", -0.0431, 0.3567, 0.6179], ["Ti", "1a", 0.2035, 0.0981, 0.6194], ["Ti", "1a", 0.285, 0.3971, 0.3735], ["Ti", "1a", 0.449, 0.8498, 0.6183], ["Ti", "1a", 0.5464, 0.145, 0.3906], ["Ti", "1a", 0.7107, 0.6037, 0.6191], ["Ti", "1a", 0.803, 0.8811, 0.3741], ["O", "1a", 0.0545, 0.1639, 0.4429], ["O", "1a", 0.1521, 0.4391, 0.2325], ["O", "1a", 0.0967, 0.272, 0.752], ["O", "1a", 0.2063, 0.5736, 0.5653], ["O", "1a", 0.3134, 0.9241, 0.4522], ["O", "1a", 0.3347, 1.0096, 0.7559], ["O", "1a", 0.3989, 0.2137, 0.2563], ["O", "1a", 0.4502, 0.3349, 0.5756], ["O", "1a", 0.5532, 0.6628, 0.4389], ["O", "1a", 0.6023, 0.7772, 0.7509], ["O", "1a", 0.6567, 0.9834, 0.2566], ["O", "1a", 0.6967, 0.0887, 0.5751], ["O", "1a", 0.7976, 0.4111, 0.4523], ["O", "1a", 0.8911, 0.7357, 0.233], ["O", "1a", 0.8667, 0.5418, 0.7556], ["O", "1a", 0.9388, 0.8413, 0.565]], "relaxed_in": "r²SCAN", "starting_structure": "a guess, made by putting other elements into another crystal's structure, and relaxing or resizing it with learned potentials"}, "values": {"host_band_gap_eV": 6.27, "stable_charges": [3, 0, -1], "further_charges_may_be_stable": true, "transition_levels": [{"charges": "+3/0", "above_valence_band_eV": 1.69, "below_conduction_band_eV": 4.58}, {"charges": "0/-1", "above_valence_band_eV": 2.31, "below_conduction_band_eV": 3.96}]}, "ground_state": {"method": "r²SCAN", "program": "our DFT code", "energy_above_hull_meV_per_atom": 0, "magnetic_order": "none"}, "notes_on_the_results": {"notes": ["VASP then ran DD-RSH-CAM on five of the defect's structures and on the perfect cell, with the atoms held. Those are the states that were stable in r²SCAN or might become so, and the hybrid hasn't tested any other charge. The valence-band top is the perfect cell's highest level, moved by r²SCAN's step from its k-point to the true top, and the gap of 6.3 eV is DD-RSH-CAM's by our DFT code. DD-RSH-CAM's share of exact exchange falls from 100% at short range to 24% at long range, which is the inverse of the crystal's electronic permittivity, and is half way between at 0.4 Å. Where a band edge is made of d levels whose shell isn't full, DD-RSH-CAM's gap can be far too wide: by 1 to 3 eV in the monoxides from MnO to NiO (Liu et al., 2020, J. Phys.: Condens. Matter 32, 015502). In our tests it is 0.7 eV too wide in TiO₂, whose shell is empty, and in LiCoO₂, whose cobalt has no moment, it is 6.5 eV where HSE06 gives 4.2.", "As the Fermi level rises through the gap, the defect's charge goes from +3 to 0, then −1. (+3/0) lies 1.69 eV above the valence-band top and 4.58 eV below the conduction-band bottom. It takes more than one electron at once (negative U), and there the charge +2 lies 0.24 eV higher and +1 lies 0.66 eV higher. (0/−1) lies 2.31 eV above the valence-band top and 3.96 eV below the conduction-band bottom.", "Counting from the valence-band top, the study from r²SCAN's energies, in HSE06's gap of 4.6 eV, has (+3/0) at 0.76 eV; (0/−1) at 1.01 eV. That puts (+3/0) 3.80 eV and (0/−1) 3.55 eV below HSE06's conduction-band bottom. That study's energy at a charge of 0 isn't plain r²SCAN's, whose self-interaction tends to spread a carrier. The trapped hole's energy is taken from its orbital, as calculated in the same structure without that carrier.", "At a charge of −1, its 6 nearest O (at first 2.05 to 2.28 Å away) move by up to 0.2 Å outwards. At a charge of 0, with one unpaired electron and 81% of the atoms' spin on one O, its 6 nearest O (at first 2.05 to 2.28 Å away) move by up to 0.3 Å outwards. At a charge of +3, one O atom nearby moves 1.5 Å towards the site, and then has 2 O at 1.48 Å.", "At a charge of +2, DD-RSH-CAM leaves a force of 2.3 eV/Å, net of any in the perfect cell, on an atom of a localised state that misses being stable by 0.24 eV, so that state might gain up to some tenths of an eV by relaxing. With self-interaction taken out, the study in r²SCAN traps a hole 1.01 eV from the valence-band top, at a charge of 0. Methods can differ by half an eV or more on such a carrier, even on one structure.", "The study in r²SCAN has these doubts, which the hybrid hasn't tested. With the Fermi level at the valence-band top, Ti on Li's site and a distant vacancy of Ti together cost 4.6 eV less, so there this vacancy may turn into such a pair.", "In the study in r²SCAN, the last hole at a charge of +3 is bound hardly more deeply, if at all, than one that traps itself in the perfect crystal, which gains 0.66 eV with its self-interaction avoided. So it may belong or pass to the host, and that charge may not be stable.", "The remaining notes are on the crystal's structure and ground state.", "The crystal's relaxation moved far from the starting structure."], "on_the_method": {"known_error": "This sort of defect wasn't checked systematically, but donors' levels deeper than 0.1 eV were 0.4 eV from measured ones on average, and anion vacancies' 0.2 eV."}}, "run_times": {"this_property": ["Our DFT code, r²SCAN DFPT permittivity and Born charges with their ground state (27 atoms, 24 k-points, further k-points of its own for the field's response): 19 s on 16 vCPUs (AMD EPYC).", "Our DFT code, RPA@r²SCAN dielectric matrix at one q-point with its ground state (27 atoms, 2 k-points, 1,615 empty bands, 150 eV screening cutoff): 80 s on 16 vCPUs (Intel Xeon).", "Our DFT code, DD-RSH-CAM single point (27 atoms, 18 k-points): 1.9 min on 16 vCPUs (AMD EPYC).", "Our DFT code, DD-RSH-CAM's screened stand-in single point with band energies (27 atoms, 18 k-points, bands at 4 k-points): 3.5 min on 16 vCPUs (AMD EPYC).", "Our DFT code, r²SCAN single point (27 atoms, 24 k-points): 28 s on 4 vCPUs (Intel Xeon).", "Our DFT code, HSE06 single point with band energies (27 atoms, 18 k-points, bands at 4 k-points): 3.1 min on 16 vCPUs (Intel Xeon).", "Our DFT code, r²SCAN single point with band energies (27 atoms, 48 k-points, bands at 4 k-points): 10 s on 16 vCPUs (AMD EPYC).", "Our DFT code, r²SCAN DFPT Γ-point phonons, permittivity and Born charges with their ground state (27 atoms, 24 k-points, further k-points of its own for the field's response): 76 s on 16 vCPUs (AMD EPYC).", "pydefect, finite-size charge corrections, 27 runs: 2 to 5 s each on 4 vCPUs (AMD EPYC), summing to 92 s.", "Its runs, timed or not, include those on the perfect crystal, and the semilocal search for the defect's structures."]}}